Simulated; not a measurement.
{"formula": "Zn2GeO4", "space_group": "R-3", "property": "the gap in a hybrid whose share of exact exchange follows the crystal's screening", "method": {"name": "a dielectric-dependent hybrid, starting from the crystal as relaxed in r²SCAN", "program": "dft", "run_in": "DD-r²SCANH with spin–orbit coupling", "in_general": "DD-r²SCANH is r²SCAN with a share 1/ε∞ of exact exchange at every range. Elements beyond Ni bring spin–orbit coupling, except beside some lanthanides. Zero-point motion, narrowing wide gaps by up to 1 eV, is omitted. Allowing for both, over 39 solids (Riemelmoser et al., 2026, Nat. Commun. 17, 8323) its mean error was 0.1 eV for gaps under 4.5 eV and 0.4 above. HSE06 rivals it only below 2 eV. The DFT code gives the permittivity and the levels, and our own scripts find the band edges among them.", "caveats": ["This hybrid has no fitted number, but its authors chose r²SCAN as its base by agreement with measured band gaps, and this crystal may have been among those compared."]}, "notes": ["The DFT code calculated the crystal as relaxed in r²SCAN, with no atom moved, in the dielectric-dependent hybrid DD-r²SCANH, which here is r²SCAN with 30.4% exact exchange at every range."], "structure": {"cell": {"a": 14.249, "c": 9.516}, "sites": [["Zn", "18f", 0.0215, 0.2117, 0.0843], ["Zn", "18f", 0.0243, 0.2152, 0.4172], ["Ge", "18f", 0.0196, 0.2143, 0.7498], ["O", "18f", 0.0027, 0.3279, 0.7485], ["O", "18f", 0.0842, 0.2088, 0.9037], ["O", "18f", 0.0877, 0.2106, 0.5976], ["O", "18f", 0.1015, 0.2142, 0.2501]], "relaxed_in": "r²SCAN", "starting_structure": "a measured one from the Crystallography Open Database"}, "values": {"band_gap_by_DD-r²SCANH_in_eV": 5.67, "excess_of_the_least_direct_gap_over_the_band_gap_by_DD-r²SCANH_in_eV": 0, "electronic_permittivity_by_r²SCAN": 3.29}, "notes_on_the_results": {"notes": ["That share is the inverse of the electronic permittivity, which by perturbation theory in r²SCAN is 3.29, the mean of the principal values 3.25, 3.25 and 3.38.", "Band gap in DD-r²SCANH, with spin–orbit coupling: 5.67 eV, direct, at Γ. Without the coupling the band gap is the same. The change that the coupling makes was found on a coarser k-mesh."]}, "run_times": {"this_calculation": ["r²SCAN DFPT permittivity and Born charges with their ground state (42 atoms, 3×3×3 k-mesh, further k-points of its own for the field's response): 69 s on 16 vCPUs (AMD EPYC).", "r²SCAN-based global hybrid single point with band energies (42 atoms, 3×3×3 k-mesh, bands at 3 k-points): 4.0 min on 32 vCPUs (Intel Xeon).", "r²SCAN+SOC single point with band energies (42 atoms, 3×3×3 k-mesh, with a search for the band edges over many further k-points): 28 s on 16 vCPUs (AMD EPYC).", "r²SCAN-based global hybrid single point (42 atoms, 2×2×2 k-mesh): 1.9 min on 16 vCPUs (AMD EPYC).", "r²SCAN-based global hybrid+SOC single point (42 atoms, 2×2×2 k-mesh): 18 min on 32 vCPUs (AMD EPYC).", "Together these used 13 vCPU-hours."]}}